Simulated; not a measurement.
{"material": "amorphous SiO₂/largely crystalline HfO₂ with an oxide layer of 75% W and 25% Rb", "family": "dipole layers between amorphous silica and largely crystalline hafnia", "design": {"dopant": "W", "codopant": "Rb", "share": 25}, "added_cations_1e14_per_cm2": {"Rb": 1.81, "W": 5.44}, "method": "Learned potentials made this structure. NEP89 quenched the two films, and PET-MAD relaxed them, and then, with every mass set to 25 u, melted the middle of the stack at 5000 K, held it at 3200 K for 4.5 ps, cooled it to 1400 K in 9 ps and then to 100 K, and relaxed it. r²SCAN at 500 eV (PAW, Γ point, dipole correction) then relaxed it for up to 12 steps, towards 0.12 eV/Å. Atoms tagged 0 stayed where the potentials put them, and those tagged 2 moved as one body. The undoped stacks' and crystalline oxides' values were calculated beforehand in the DFT code, with the same PAW files. A threshold shift is the vacuum step of a blank, which is the same stack with a layer of HfO₂, less this stack's.", "check_against_measurements": "This method missed its check: for six elements, differences between mean shifts were 0.32 V off, where 0.25 was allowed and predicting no change gives 0.44. That supports a large change's direction, and not its size. The other quantities are unchecked. No measured shift was compared for Rb. No measured shift was compared for W.", "limits": "There is no silicon channel, gate metal or fixed charge, and the layer was put at the interface by hand. The potentials have no explicit long-range electrostatics. PET-MAD's energies favour large dipoles more than r²SCAN's do, so it probably exaggerates differences between layers. The slab's free faces can set its gap. The melt's height is fixed by an assumed volume for each oxide, which the added thickness mostly repeats.", "note": "This is one small glass. Its step scatters from glass to glass by 0.6 to 1.2 V, depending on the layer, so only the mean of many is a prediction. A state's shares are as the DFT code divides it among the atoms, and another division would give other shares.", "zero_of_the_shifts": "The blank only adds HfO₂ to HfO₂, which should shift nothing, yet its vacuum step lies 0.26 ± 0.05 V from that of the stack with no layer, for an unknown cause. So the zero of these shifts is unsure by about that much, and those from the blank were mostly more negative than the measured ones.", "threshold_shift_of_all_cells_V": {"mean": -0.943, "standard_error": 0.091, "cells": 125, "mean_from_the_stack_with_no_layer": -0.665}, "r2SCAN": {"vacuum_step_hafnia_less_silica_eV": -0.06, "slab_gap_eV": 3.342, "highest_filled_state_shares": {"Si": 0.0, "O": 0.95, "Hf": 0.04, "W": 0.0, "Rb": 0.0}, "lowest_empty_state_shares": {"Si": 0.0, "O": 0.37, "Hf": 0.06, "W": 0.57, "Rb": 0.0}, "threshold_shift_V": -1.468, "largest_force_left_eV_per_angstrom": 0.276, "dopants": {"Rb": {"effective_coordination_number": 6.4, "oxygen_bond_angstrom": 3.042, "share_of_its_oxygens_on_Si": 0.38, "share_of_its_oxygens_on_Hf": 0.38}, "W": {"effective_coordination_number": 4.81, "oxygen_bond_angstrom": 1.853, "share_of_its_oxygens_on_Si": 0.07, "share_of_its_oxygens_on_Hf": 0.69}}, "Si_O_Si_bridges": 45, "oxygens_on_one_Si": 5, "O_O_bonds": 0}, "structure_from_the_learned_potentials": {"cell_angstrom": [10.5, 10.5, 31.0], "elements": "Si O O O O O O O O O Si O Si O O Si Si Si O O O O Si O O O O O Si O O Si O O O Si Si O O O O O O O O Si O Si O O Si Si Si O Si Si Si Si O O Si O O Si O O O Si O O Si O O O Hf Hf Hf O O Hf Hf O O O O Hf O O O Hf O O Hf O O O Hf O O Hf Hf Hf O Hf O O O O Hf O Hf O O O Hf Hf O O O O Hf O Hf O Hf O O O O Hf O O O O O O O Hf O O O O Hf Hf O O O O O W Rb O O O Rb W O O O O O O O W O O W W W O O", "tags": "101111111000101100001001001001001111110001001000101111111000110011000111211211111111222211121212121221211221222221112122212122121222112111211222111111111111111111111111111", "positions_angstrom": [[7.486, 4.756, 13.632], [1.604, 3.578, 8.888], [9.235, 0.548, 10.322], [3.455, 1.996, 10.297], [7.79, 4.707, 12.039], [7.279, 9.556, 9.742], [0.572, 7.153, 9.437], [4.899, 1.994, 12.522], [10.321, 7.069, 11.935], [5.848, 6.997, 9.251], [1.526, 3.075, 7.355], [8.261, 9.441, 5.624], [10.154, 1.373, 11.376], [1.726, 1.472, 7.29], [9.406, 2.614, 12.071], [0.955, 7.152, 13.116], [8.939, 3.014, 6.27], [4.393, 4.19, 7.297], [9.164, 0.213, 7.747], [5.529, 4.785, 6.239], [5.073, 10.498, 10.921], [5.599, 0.946, 6.453], [9.341, 0.075, 6.13], [1.521, 8.681, 13.225], [7.541, 5.536, 7.809], [2.897, 3.779, 6.692], [8.819, 4.678, 14.509], [0.413, 10.182, 5.868], [8.28, 0.438, 9.068], [2.218, 6.222, 12.748], [4.138, 5.215, 8.53], [7.196, 8.347, 6.256], [0.951, 1.867, 10.6], [8.473, 6.878, 9.937], [1.644, 9.246, 10.662], [1.553, 9.871, 12.154], [1.704, 8.334, 9.331], [6.669, 6.101, 14.103], [1.435, 9.415, 8.108], [3.192, 10.084, 6.22], [8.231, 4.339, 5.567], [0.192, 0.248, 12.416], [5.116, 2.912, 7.993], [6.744, 0.899, 8.783], [6.512, 3.471, 13.922], [7.1, 5.345, 6.249], [7.702, 2.66, 7.294], [7.386, 6.855, 8.752], [3.186, 7.611, 9.209], [7.171, 6.848, 5.569], [2.1, 2.92, 10.273], [4.32, 6.466, 9.522], [4.019, 1.095, 11.532], [8.043, 2.95, 9.882], [5.774, 10.131, 9.552], [8.712, 3.778, 11.029], [9.961, 6.459, 10.465], [1.708, 10.411, 6.851], [7.702, 8.119, 7.786], [9.097, 1.572, 5.479], [4.956, 3.118, 13.696], [4.12, 4.426, 13.236], [4.488, 10.1, 8.449], [6.295, 1.896, 7.591], [2.32, 4.076, 11.352], [2.856, 0.326, 12.337], [5.653, 8.899, 6.274], [4.717, 10.113, 6.84], [10.487, 3.394, 6.781], [3.284, 5.55, 18.335], [3.23, 5.175, 12.111], [9.925, 4.837, 10.551], [4.712, 5.981, 25.521], [6.7, 5.646, 18.777], [4.77, 6.151, 19.503], [6.151, 9.484, 23.995], [10.395, 2.768, 20.226], [3.68, 6.267, 21.398], [9.213, 4.386, 20.258], [7.676, 0.833, 21.369], [4.931, 9.484, 20.343], [8.948, 1.134, 19.477], [6.317, 2.438, 21.864], [0.846, 5.567, 17.158], [2.27, 5.983, 25.47], [0.9, 2.483, 23.989], [9.963, 9.482, 25.521], [5.036, 0.734, 23.703], [3.491, 9.285, 21.774], [4.915, 2.238, 19.843], [6.765, 5.954, 21.76], [10.285, 7.733, 23.707], [7.806, 7.958, 18.116], [5.037, 7.732, 23.708], [5.204, 1.645, 17.738], [10.286, 4.234, 23.705], [10.279, 9.388, 20.128], [2.27, 2.483, 25.463], [6.81, 3.21, 19.522], [8.816, 4.231, 25.098], [6.154, 2.482, 24.0], [7.607, 4.057, 21.312], [9.963, 5.982, 25.521], [7.559, 7.803, 21.369], [7.191, 9.857, 17.468], [5.036, 4.231, 23.707], [2.312, 0.73, 23.507], [8.756, 4.632, 17.282], [0.901, 5.983, 23.995], [2.27, 9.486, 25.468], [3.564, 4.23, 25.095], [7.521, 2.485, 25.477], [7.564, 4.228, 23.514], [0.388, 6.772, 14.548], [2.857, 4.257, 21.476], [9.762, 5.791, 15.861], [7.564, 0.738, 23.514], [1.154, 2.545, 21.864], [7.563, 7.732, 23.513], [4.711, 9.482, 25.518], [3.564, 0.731, 25.093], [8.893, 2.387, 21.678], [6.15, 5.981, 23.997], [2.858, 0.653, 16.652], [3.565, 7.731, 25.096], [7.521, 9.486, 25.468], [6.29, 9.414, 21.908], [2.314, 4.234, 23.509], [1.082, 9.298, 21.897], [8.815, 7.732, 25.097], [9.964, 2.481, 25.518], [10.285, 0.732, 23.703], [1.301, 6.257, 21.885], [2.497, 3.562, 16.396], [4.712, 2.48, 25.522], [3.607, 2.355, 21.478], [0.835, 0.658, 20.084], [2.352, 0.705, 21.384], [7.521, 5.984, 25.47], [3.682, 0.474, 19.839], [1.248, 7.963, 19.865], [2.313, 7.732, 23.512], [0.901, 9.483, 23.993], [8.816, 0.732, 25.098], [0.475, 3.066, 18.215], [6.436, 8.956, 14.583], [9.466, 9.36, 18.291], [9.58, 0.604, 16.33], [3.286, 2.852, 18.524], [7.178, 4.06, 17.838], [7.856, 0.852, 14.099], [4.188, 5.948, 11.045], [6.005, 7.45, 16.987], [7.707, 2.198, 17.336], [2.083, 8.361, 16.734], [5.861, 7.435, 15.171], [3.697, 7.946, 19.702], [1.596, 4.267, 19.965], [8.682, 7.245, 16.511], [4.162, 7.41, 14.878], [8.801, 9.6, 21.468], [8.852, 7.549, 19.899], [6.27, 7.994, 19.733], [8.516, 0.586, 17.684], [4.62, 4.306, 20.344], [5.929, 4.205, 16.658], [2.346, 7.715, 21.302], [3.77, 2.094, 16.771], [1.84, 4.274, 17.976], [4.421, 2.373, 15.022], [6.226, 0.577, 19.981]]}, "structure_after_r2SCAN": {"cell_angstrom": [10.5, 10.5, 31.0], "elements": "Si O O O O O O O O O Si O Si O O Si Si Si O O O O Si O O O O O Si O O Si O O O Si Si O O O O O O O O Si O Si O O Si Si Si O Si Si Si Si O O Si O O Si O O O Si O O Si O O O Hf Hf Hf O O Hf Hf O O O O Hf O O O Hf O O Hf O O O Hf O O Hf Hf Hf O Hf O O O O Hf O Hf O O O Hf Hf O O O O Hf O Hf O Hf O O O O Hf O O O O O O O Hf O O O O Hf Hf O O O O O W Rb O O O Rb W O O O O O O O W O O W W W O O", "tags": "101111111000101100001001001001001111110001001000101111111000110011000111211211111111222211121212121221211221222221112122212122121222112111211222111111111111111111111111111", "positions_angstrom": [[7.456, 4.497, 13.244], [1.604, 3.578, 8.888], [9.314, 0.118, 10.31], [3.406, 1.773, 10.162], [7.626, 4.197, 11.631], [7.253, 9.511, 9.694], [0.576, 7.047, 9.366], [4.895, 1.971, 12.297], [10.306, 6.822, 11.856], [5.848, 6.997, 9.251], [1.526, 3.075, 7.355], [8.261, 9.441, 5.624], [10.194, 1.089, 11.251], [1.726, 1.472, 7.29], [9.452, 2.371, 11.925], [0.915, 6.953, 13.054], [8.939, 3.014, 6.27], [4.393, 4.19, 7.297], [9.164, 0.213, 7.747], [5.529, 4.785, 6.239], [5.071, 10.356, 10.909], [5.599, 0.946, 6.453], [9.341, 0.075, 6.13], [1.514, 8.471, 13.16], [7.541, 5.536, 7.809], [2.897, 3.779, 6.692], [8.861, 4.561, 13.994], [0.413, 10.182, 5.868], [8.28, 0.438, 9.068], [2.14, 5.99, 12.684], [4.138, 5.215, 8.53], [7.196, 8.347, 6.256], [0.926, 1.692, 10.429], [8.474, 6.805, 9.925], [1.642, 9.132, 10.643], [1.6, 9.708, 12.153], [1.686, 8.272, 9.288], [6.645, 5.879, 13.585], [1.435, 9.415, 8.108], [3.192, 10.084, 6.22], [8.231, 4.339, 5.567], [0.28, 0.123, 12.412], [5.116, 2.912, 7.993], [6.744, 0.899, 8.783], [6.507, 3.285, 13.815], [7.1, 5.345, 6.249], [7.702, 2.66, 7.294], [7.386, 6.855, 8.752], [3.185, 7.585, 9.172], [7.171, 6.848, 5.569], [2.092, 2.757, 10.202], [4.318, 6.455, 9.523], [3.998, 0.957, 11.449], [8.473, 2.356, 9.616], [5.775, 10.095, 9.523], [8.81, 3.417, 10.795], [9.958, 6.297, 10.363], [1.708, 10.411, 6.851], [7.702, 8.119, 7.786], [9.097, 1.572, 5.479], [4.935, 2.966, 13.58], [4.14, 4.326, 13.203], [4.488, 10.1, 8.449], [6.295, 1.896, 7.591], [2.386, 3.849, 11.328], [2.899, 0.173, 12.328], [5.653, 8.899, 6.274], [4.717, 10.113, 6.84], [10.487, 3.394, 6.781], [2.98, 5.17, 18.105], [3.226, 5.023, 12.068], [9.844, 4.647, 10.33], [4.349, 5.628, 25.228], [6.27, 5.344, 18.435], [4.441, 5.74, 19.315], [5.788, 9.131, 23.702], [10.037, 2.452, 19.93], [3.305, 5.866, 21.197], [8.836, 4.058, 19.923], [7.362, 0.51, 21.089], [4.593, 9.132, 20.067], [8.54, 1.006, 19.153], [5.974, 2.091, 21.55], [0.538, 5.207, 16.956], [1.908, 5.63, 25.177], [0.538, 2.13, 23.696], [9.6, 9.13, 25.228], [4.673, 0.381, 23.41], [3.133, 8.92, 21.498], [4.582, 1.866, 19.574], [6.389, 5.627, 21.398], [9.922, 7.38, 23.414], [7.541, 7.787, 17.757], [4.674, 7.379, 23.415], [4.873, 1.232, 17.486], [9.924, 3.881, 23.412], [9.962, 8.943, 19.87], [1.908, 2.13, 25.17], [6.441, 2.92, 19.185], [8.454, 3.878, 24.805], [5.791, 2.13, 23.706], [7.243, 3.716, 20.995], [9.6, 5.629, 25.228], [7.223, 7.477, 21.034], [6.918, 9.645, 17.032], [4.673, 3.879, 23.414], [1.949, 0.378, 23.214], [8.161, 4.438, 16.685], [0.539, 5.631, 23.702], [1.908, 9.134, 25.175], [3.201, 3.878, 24.802], [7.158, 2.133, 25.184], [7.201, 3.875, 23.221], [0.334, 6.605, 14.481], [2.498, 3.821, 21.216], [9.566, 5.551, 15.611], [7.201, 0.385, 23.221], [0.818, 2.202, 21.567], [7.2, 7.38, 23.22], [4.348, 9.129, 25.226], [3.202, 0.378, 24.8], [8.553, 2.079, 21.416], [5.788, 5.629, 23.704], [2.618, 0.332, 16.211], [3.202, 7.378, 24.804], [7.158, 9.133, 25.175], [5.929, 9.035, 21.619], [1.951, 3.881, 23.216], [0.726, 8.938, 21.608], [8.453, 7.379, 24.804], [9.602, 2.128, 25.225], [9.922, 0.379, 23.41], [0.886, 5.931, 21.598], [2.224, 3.221, 16.108], [4.349, 2.127, 25.228], [3.267, 1.944, 21.208], [0.413, 0.294, 19.826], [1.973, 0.322, 21.08], [7.158, 5.631, 25.177], [3.323, 0.094, 19.553], [0.979, 7.59, 19.571], [1.951, 7.379, 23.22], [0.538, 9.13, 23.7], [8.454, 0.379, 24.805], [0.167, 2.704, 17.919], [6.457, 8.751, 14.043], [9.075, 9.21, 18.095], [9.339, 0.469, 16.118], [2.972, 2.468, 18.239], [6.709, 3.776, 17.479], [7.852, 0.575, 13.773], [4.148, 5.879, 11.022], [5.949, 7.193, 16.408], [7.308, 1.969, 16.963], [2.163, 7.905, 16.476], [5.814, 7.247, 14.605], [3.423, 7.534, 19.484], [1.266, 3.903, 19.683], [8.635, 7.068, 16.307], [4.121, 7.279, 14.285], [8.453, 9.266, 21.162], [8.56, 7.24, 19.576], [6.006, 7.742, 19.364], [8.188, 0.403, 17.389], [4.274, 3.911, 20.127], [5.314, 3.808, 16.459], [2.021, 7.316, 21.048], [3.516, 1.764, 16.463], [1.553, 3.889, 17.712], [4.299, 2.088, 14.764], [5.903, 0.225, 19.712]]}, "run_times": ["melt and quench of 2 cells with the learned potential PET-MAD, 64 runs (171 atoms): 2,789 to 5,677 s each on 4 vCPUs (AMD EPYC, Intel Xeon).", "r²SCAN relaxation, 128 runs (171 atoms): 146 to 1,477 s each on 16 vCPUs (AMD EPYC, Intel Xeon).", "HSE06 single point, 4 runs (171 atoms): 483 to 1,180 s each on 16 vCPUs (AMD EPYC, Intel Xeon)."]}